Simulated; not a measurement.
{"material": "PbZrO₃/BaZr₀.₂₅Hf₀.₇₅O₃ on PbSnO₃(001)", "family": "junctions of perovskite oxides", "design": {"substrate": "PbSnO3", "face": "001", "first": "PbZrO3", "second": "BaZr0.25Hf0.75O3"}, "junction": "PbZrO₃/BaZr₀.₂₅Hf₀.₇₅O₃ on PbSnO₃(001)", "structure": "perovskite", "substrate": "PbSnO₃", "face": "(001)", "method": {"program": "dft", "version": "0.2.0 for most permittivities and relaxations of superlattices", "settings": "PAW at 520 eV. Each layer is relaxed in r²SCAN as a strained bulk crystal. Its band edges are those of a dielectric-dependent hybrid, which is PBE0 with its share of exact exchange set once to the inverse of the layer's electronic permittivity in r²SCAN. r²SCAN adds the shifts from a finer k-mesh and from spin–orbit coupling. The potentials at the atoms of an r²SCAN superlattice line up the two layers, whose middles are held while the interfaces relax, and the barriers are the mean of its two interfaces'."}, "check_against_measurements": {"summary": "The barrier for holes was compared with five measured junctions (Schafranek et al., 2011; Treske et al., 2015; Baniecki et al., 2017; Kim et al., 2019; Hoffmann et al., 2026), which are too few for a verdict. Two of the five are photoemission values that their authors think 0.3 and 0.4 eV too small, and two more junctions were left out since laboratories disagree. Its mean error was 0.58 eV in a value, more than the measured values' mean size of 0.34 eV, and 0.43 eV in a change between two junctions, which beats predicting no change (0.73 eV) only through one of the five. Two barriers calculated as 1.1 eV were measured as 0.16 and 0.30 eV, and one calculated as −0.54 eV as 0.15 eV. HSE06, which hadn't been chosen beforehand, did better on the same five, with 0.37 eV in a value and 0.16 eV in a change. The barrier for electrons did worse than predicting no change, with a mean error of 1.2 eV on six junctions, whose values were derived from valence offsets and gaps, or from tunnelling fits that their authors call underestimates (Kim et al., 2017 and 2019; Cho et al., 2021). Alloys and the gaps are unchecked.", "properties": {"barrier for holes": {"bar": "missed, with too few cases, an error in a change of 0.43 eV, against a bar of 0.35 and 0.73 for predicting no change, and an error in a value of 0.58 eV, against a bar of 0.17", "least_change_taken_as_resolved": "0.75 eV"}}, "failed": {"barrier for electrons": "an error in a change of 0.83 eV, against a bar of 0.13 and 0.27 for predicting no change"}}, "warnings": "An alloy is one small ordered cell, the interfaces are undoped, and the atoms don't vibrate. Whether a layer could be grown, or would relax its strain, separate or take another structure, is untested. Each bulk layer keeps a centre of inversion, so a ferroelectric is calculated unpolarised. The superlattice's free planes can polarise. In five junctions with a titanate, barring their moves in the plane changed the r²SCAN line-up by up to 0.05 eV. Relaxed in the DFT code's r²SCAN, eleven alloys' lattice constants lay from 0.1% below to 0.8% above the interpolated ones, so an alloy's strains can be out by that much. Two B cations in equal amounts are in rock-salt order, whose gap may be far from a random alloy's. The layers share an AO plane at one interface and a BO₂ plane at the other, and the barriers are the mean of the two. Those planes leave no charge even where the cations' valences differ, so any electron gas is left out.", "definitions": "The barrier for electrons is the second layer's conduction edge less the first's, and that for holes is the first's valence edge less the second's. Of the four methods, the last is the result, and the only one that the check against measurements speaks of. The substrate only sets the lattice in the plane. Strain is positive under tension, against a lattice that in an alloy is interpolated linearly between calculated ones.", "barriers_from_the_first_layer_into_the_second_eV": {"r²SCAN": {"electrons": 0.312, "holes": 0.667}, "HSE06": {"electrons": 0.447, "holes": 0.961}, "dielectric-dependent hybrid": {"electrons": 0.614, "holes": 1.213}, "that hybrid with spin–orbit coupling": {"electrons": 0.924, "holes": 1.202}}, "calculated_alignment": "straddling (type I)", "layers": [{"material": "PbZrO₃", "is_an_ordered_model_of_an_alloy": false, "strains_along_the_cell_vectors_in_the_plane_percent": [-1.49, -1.49], "principal_strains_in_the_plane_percent": [-1.49, -1.49], "strain_along_the_growth_percent": 1.35, "mean_bonds_A": {"Zr–O": 2.099}, "mean_B_O_B_angles_degrees": {"in the plane": 155.2, "across the plane": 159.9}, "electronic_permittivity_r2scan": 5.94, "share_of_exact_exchange": 0.168, "orbitals_of_the_edges_r2scan": {"valence": {"O 2p": 0.758, "Pb 6s": 0.233}, "conduction": {"O 2s": 0.146, "O 2p": 0.091, "Zr 4s": 0.011, "Zr 5s": 0.012, "Zr 4d": 0.056, "Pb 6p": 0.683}}, "gap_eV": {"r²SCAN": 3.152, "HSE06": 3.721, "dielectric-dependent hybrid": 3.843, "that hybrid with spin–orbit coupling": 3.475}, "structure_before_relaxing_A": {"symbols": ["O", "O", "O", "O", "O", "O", "O", "O", "O", "O", "O", "O", "Zr", "Zr", "Zr", "Zr", "Pb", "Pb", "Pb", "Pb"], "cell": [[5.759, 0.0, 0.0], [0.0, 5.759, 0.0], [0.0, 0.0, 8.341708]], "positions": [[1.295775, 1.583725, -0.208555], [4.175275, 1.295775, 0.208555], [1.583725, 4.463225, -0.208555], [4.463225, 4.175275, 0.208555], [0.287933, 0.0, 2.085427], [2.591567, 2.8795, 2.085427], [1.295775, 1.583725, 4.379409], [4.175275, 1.295775, 3.962299], [1.583725, 4.463225, 4.379409], [4.463225, 4.175275, 3.962299], [-0.287933, 0.0, 6.256281], [3.167433, 2.8795, 6.256281], [0.0, 0.0, 0.0], [2.8795, 2.8795, 0.0], [0.0, 0.0, 4.170854], [2.8795, 2.8795, 4.170854], [2.8795, 0.0, 2.085427], [0.0, 2.8795, 2.085427], [2.8795, 0.0, 6.256281], [0.0, 2.8795, 6.256281]]}, "structure_after_relaxing_A": {"symbols": ["O", "O", "O", "O", "O", "O", "O", "O", "O", "O", "O", "O", "Zr", "Zr", "Zr", "Zr", "Pb", "Pb", "Pb", "Pb"], "cell": [[5.759, 0.0, 0.0], [0.0, 5.759, 0.0], [0.0, 0.0, 8.378764]], "positions": [[1.181313, 1.696315, 8.117181], [4.060813, 1.183185, 0.261583], [1.698187, 4.575815, 8.117181], [4.577687, 4.062685, 0.261583], [0.366795, 0.053518, 2.094691], [2.512705, 2.933018, 2.094691], [1.181313, 1.696315, 4.450965], [4.060813, 1.183185, 3.927799], [1.698187, 4.575815, 4.450965], [4.577687, 4.062685, 3.927799], [5.392205, -0.053518, 6.284073], [3.246295, 2.825982, 6.284073], [0.0, -0.0, -0.0], [2.8795, 2.8795, -0.0], [0.0, -0.0, 4.189382], [2.8795, 2.8795, 4.189382], [2.877151, -0.098414, 2.094691], [0.002349, 2.781086, 2.094691], [2.881849, 0.098414, 6.284073], [-0.002349, 2.977914, 6.284073]]}}, {"material": "BaZr₀.₂₅Hf₀.₇₅O₃", "is_an_ordered_model_of_an_alloy": true, "strains_along_the_cell_vectors_in_the_plane_percent": [-2.67, -2.67], "principal_strains_in_the_plane_percent": [-2.67, -2.67], "strain_along_the_growth_percent": 1.71, "mean_bonds_A": {"Zr–O": 2.085, "Hf–O": 2.072}, "mean_B_O_B_angles_degrees": {"in the plane": 167.2, "across the plane": 180.0}, "electronic_permittivity_r2scan": 4.4, "share_of_exact_exchange": 0.227, "orbitals_of_the_edges_r2scan": {"valence": {"O 2p": 0.988}, "conduction": {"O 2p": 0.011, "Zr 4d": 0.329, "Hf 5d": 0.659}}, "gap_eV": {"r²SCAN": 4.131, "HSE06": 5.129, "dielectric-dependent hybrid": 5.671, "that hybrid with spin–orbit coupling": 5.601}, "structure_before_relaxing_A": {"symbols": ["O", "O", "O", "O", "O", "O", "O", "O", "O", "O", "O", "O", "Zr", "Hf", "Hf", "Hf", "Ba", "Ba", "Ba", "Ba"], "cell": [[5.759, 0.0, 0.0], [0.0, 5.759, 0.0], [0.0, 0.0, 8.505001]], "positions": [[1.295775, 1.583725, -0.212623], [4.175275, 1.295775, 0.212623], [1.583725, 4.463225, -0.212623], [4.463225, 4.175275, 0.212623], [0.287953, 0.0, 2.12625], [2.591547, 2.8795, 2.12625], [1.295775, 1.583725, 4.465123], [4.175275, 1.295775, 4.039878], [1.583725, 4.463225, 4.465123], [4.463225, 4.175275, 4.039878], [-0.287953, 0.0, 6.378751], [3.167453, 2.8795, 6.378751], [0.0, 0.0, 0.0], [2.8795, 2.8795, 0.0], [0.0, 0.0, 4.2525], [2.8795, 2.8795, 4.2525], [2.8795, 0.0, 2.12625], [0.0, 2.8795, 2.12625], [2.8795, 0.0, 6.378751], [0.0, 2.8795, 6.378751]]}, "structure_after_relaxing_A": {"symbols": ["O", "O", "O", "O", "O", "O", "O", "O", "O", "O", "O", "O", "Zr", "Hf", "Hf", "Hf", "Ba", "Ba", "Ba", "Ba"], "cell": [[5.759, 0.0, 0.0], [0.0, 5.759, 0.0], [4e-06, 0.000127, 8.511314]], "positions": [[1.264364, 1.624909, 8.511566], [4.134219, 1.264358, -0.000257], [1.624785, 4.494769, 8.511571], [4.494641, 4.134218, -0.000252], [-0.000321, 3.6e-05, 2.138898], [2.879817, 2.879528, 2.128008], [1.582792, 1.297809, 4.255417], [4.461258, 1.582853, 4.255904], [1.297747, 4.176274, 4.25541], [4.176212, 4.461318, 4.255897], [5.759325, 9.1e-05, 6.372416], [2.879187, 2.879599, 6.383306], [-0.0, -0.0, 0.0], [2.8795, 2.8795, 0.0], [2e-06, 6.4e-05, 4.255657], [2.879502, 2.879564, 4.255657], [2.879493, 3.9e-05, 2.136584], [7e-06, 2.879539, 2.136585], [2.879511, 8.8e-05, 6.37473], [-3e-06, 2.879588, 6.374729]]}}], "superlattice": {"thicknesses_A": {"BaZr₀.₂₅Hf₀.₇₅O₃": 23.4, "PbZrO₃": 27.2}, "atoms_held": [1, 3, 6, 8, 11, 14, 17, 20, 23, 26, 29, 31, 34, 36, 39, 42, 45, 48, 51, 53, 56, 59, 63, 66, 70, 73, 76, 79, 82, 85, 89, 92, 95, 98, 102, 105, 108, 111, 115, 118], "structure_before_relaxing_A": {"symbols": ["O", "O", "O", "O", "O", "O", "O", "O", "O", "O", "O", "O", "O", "O", "O", "O", "O", "O", "O", "O", "O", "O", "O", "O", "O", "O", "O", "O", "O", "O", "O", "O", "O", "Zr", "Zr", "Zr", "Hf", "Hf", "Hf", "Hf", "Hf", "Hf", "Hf", "Hf", "Ba", "Ba", "Ba", "Ba", "Ba", "Ba", "Ba", "Ba", "Ba", "Ba", "Ba", "O", "O", "O", "O", "O", "O", "O", "O", "O", "O", "O", "O", "O", "O", "O", "O", "O", "O", "O", "O", "O", "O", "O", "O", "O", "O", "O", "O", "O", "O", "O", "O", "O", "O", "O", "O", "O", "O", "O", "Zr", "Zr", "Zr", "Zr", "Zr", "Zr", "Zr", "Zr", "Zr", "Zr", "Zr", "Zr", "Zr", "Pb", "Pb", "Pb", "Pb", "Pb", "Pb", "Pb", "Pb", "Pb", "Pb", "Pb", "Pb", "Pb"], "cell": [[5.759, 0.0, 0.0], [0.0, 5.759, 0.0], [1.1e-05, 0.000349, 50.637096]], "positions": [[1.26436, 1.624782, 0.000252], [1.264364, 1.624909, 8.511566], [1.264368, 1.625036, 17.02288], [4.134223, 1.264485, 8.511057], [4.134227, 1.264612, 17.022371], [1.624781, 4.494642, 0.000257], [1.624785, 4.494769, 8.511571], [1.624789, 4.494896, 17.022885], [4.494645, 4.134345, 8.511062], [4.494649, 4.134472, 17.022376], [5.758679, 3.6e-05, 2.138898], [5.758683, 0.000163, 10.650212], [5.758687, 0.00029, 19.161526], [2.879817, 2.879528, 2.128008], [2.879821, 2.879655, 10.639322], [2.879825, 2.879782, 19.150636], [1.582792, 1.297809, 4.255417], [1.582796, 1.297936, 12.766731], [1.5828, 1.298063, 21.278045], [4.461258, 1.582853, 4.255904], [4.461262, 1.58298, 12.767218], [4.461266, 1.583107, 21.278532], [1.297747, 4.176274, 4.25541], [1.297751, 4.176401, 12.766724], [1.297755, 4.176528, 21.278038], [4.176212, 4.461318, 4.255897], [4.176216, 4.461445, 12.767211], [4.17622, 4.461572, 21.278525], [0.000325, 9.1e-05, 6.372416], [0.000329, 0.000218, 14.88373], [2.879187, 2.879599, 6.383306], [2.879191, 2.879726, 14.89462], [2.879195, 2.879853, 23.405934], [-0.0, -0.0, 0.0], [4e-06, 0.000127, 8.511314], [8e-06, 0.000254, 17.022628], [2.879504, 2.879627, 8.511314], [2.879508, 2.879754, 17.022628], [2e-06, 6.4e-05, 4.255657], [6e-06, 0.000191, 12.766971], [1e-05, 0.000318, 21.278285], [2.879502, 2.879564, 4.255657], [2.879506, 2.879691, 12.766971], [2.87951, 2.879818, 21.278285], [2.879493, 3.9e-05, 2.136584], [2.879497, 0.000166, 10.647898], [2.879501, 0.000293, 19.159212], [7e-06, 2.879539, 2.136585], [1.1e-05, 2.879666, 10.647899], [1.5e-05, 2.879793, 19.159213], [2.879511, 8.8e-05, 6.37473], [2.879515, 0.000215, 14.886044], [5.758997, 2.879588, 6.374729], [5.759001, 2.879715, 14.886043], [5e-06, 2.879842, 23.397357], [1.181324, 1.696664, 25.239221], [1.181324, 1.696664, 33.617986], [1.181324, 1.696664, 41.996749], [4.060824, 1.183534, 25.762388], [4.060824, 1.183534, 34.141152], [4.060824, 1.183534, 42.519915], [4.060813, 1.183185, 0.261583], [1.698198, 4.576164, 25.239221], [1.698198, 4.576164, 33.617986], [1.698198, 4.576164, 41.996749], [4.577698, 4.063034, 25.762388], [4.577698, 4.063034, 34.141152], [4.577698, 4.063034, 42.519915], [4.577687, 4.062685, 0.261583], [0.366806, 0.053867, 27.595496], [0.366806, 0.053867, 35.974259], [0.366806, 0.053867, 44.353024], [2.512716, 2.933367, 27.595496], [2.512716, 2.933367, 35.974259], [2.512716, 2.933367, 44.353024], [1.181324, 1.696664, 29.951769], [1.181324, 1.696664, 38.330533], [1.181324, 1.696664, 46.709298], [4.060824, 1.183534, 29.428603], [4.060824, 1.183534, 37.807368], [4.060824, 1.183534, 46.186131], [1.698198, 4.576164, 29.951769], [1.698198, 4.576164, 38.330533], [1.698198, 4.576164, 46.709298], [4.577698, 4.063034, 29.428603], [4.577698, 4.063034, 37.807368], [4.577698, 4.063034, 46.186131], [5.392216, 5.705831, 23.406113], [5.392216, 5.705831, 31.784877], [5.392216, 5.705831, 40.163641], [5.392216, 5.705831, 48.542405], [3.246306, 2.826331, 31.784877], [3.246306, 2.826331, 40.163641], [3.246306, 2.826331, 48.542405], [1.1e-05, 0.000349, 25.500804], [1.1e-05, 0.000349, 33.879568], [1.1e-05, 0.000349, 42.258332], [2.879511, 2.879849, 25.500804], [2.879511, 2.879849, 33.879568], [2.879511, 2.879849, 42.258332], [2.8795, 2.8795, -0.0], [1.1e-05, 0.000349, 29.690186], [1.1e-05, 0.000349, 38.06895], [1.1e-05, 0.000349, 46.447714], [2.879511, 2.879849, 29.690186], [2.879511, 2.879849, 38.06895], [2.879511, 2.879849, 46.447714], [2.877162, 5.660935, 27.595496], [2.877162, 5.660935, 35.974259], [2.877162, 5.660935, 44.353024], [0.00236, 2.781435, 27.595496], [0.00236, 2.781435, 35.974259], [0.00236, 2.781435, 44.353024], [2.88186, 0.098763, 23.406113], [2.88186, 0.098763, 31.784877], [2.88186, 0.098763, 40.163641], [2.88186, 0.098763, 48.542405], [5.756662, 2.978263, 31.784877], [5.756662, 2.978263, 40.163641], [5.756662, 2.978263, 48.542405]]}, "structure_after_relaxing_A": {"symbols": ["O", "O", "O", "O", "O", "O", "O", "O", "O", "O", "O", "O", "O", "O", "O", "O", "O", "O", "O", "O", "O", "O", "O", "O", "O", "O", "O", "O", "O", "O", "O", "O", "O", "Zr", "Zr", "Zr", "Hf", "Hf", "Hf", "Hf", "Hf", "Hf", "Hf", "Hf", "Ba", "Ba", "Ba", "Ba", "Ba", "Ba", "Ba", "Ba", "Ba", "Ba", "Ba", "O", "O", "O", "O", "O", "O", "O", "O", "O", "O", "O", "O", "O", "O", "O", "O", "O", "O", "O", "O", "O", "O", "O", "O", "O", "O", "O", "O", "O", "O", "O", "O", "O", "O", "O", "O", "O", "O", "O", "Zr", "Zr", "Zr", "Zr", "Zr", "Zr", "Zr", "Zr", "Zr", "Zr", "Zr", "Zr", "Zr", "Pb", "Pb", "Pb", "Pb", "Pb", "Pb", "Pb", "Pb", "Pb", "Pb", "Pb", "Pb", "Pb"], "cell": [[5.759, 0.0, 0.0], [0.0, 5.759, 0.0], [1.1e-05, 0.000349, 50.637096]], "positions": [[1.198945, 1.697867, -0.088769], [1.264364, 1.624909, 8.511566], [1.265873, 1.624169, 17.009574], [4.134223, 1.264485, 8.511057], [4.139878, 1.273707, 17.030524], [1.679722, 4.577111, -0.088797], [1.624785, 4.494769, 8.511571], [1.622375, 4.496297, 17.003913], [4.494645, 4.134345, 8.511062], [4.487722, 4.142447, 17.020626], [5.82426, 0.012054, 2.142223], [5.758683, 0.000163, 10.650212], [5.781666, -0.013556, 19.15523], [2.813588, 2.891469, 2.145301], [2.879821, 2.879655, 10.639322], [2.845814, 2.889626, 19.141064], [1.574609, 1.304528, 4.295838], [1.582796, 1.297936, 12.766731], [1.580088, 1.29523, 21.303242], [4.445089, 1.565942, 4.242657], [4.461262, 1.58298, 12.767218], [4.472868, 1.600814, 21.170278], [1.304563, 4.183579, 4.295891], [1.297751, 4.176401, 12.766724], [1.274405, 4.161559, 21.292552], [4.192088, 4.444874, 4.242791], [4.176216, 4.461445, 12.767211], [4.160052, 4.473164, 21.250766], [-0.013809, 0.002104, 6.376858], [0.000329, 0.000218, 14.88373], [2.892084, 2.881307, 6.390097], [2.879191, 2.879726, 14.89462], [2.971407, 2.741223, 23.377625], [-0.005598, 0.0296, 0.004325], [4e-06, 0.000127, 8.511314], [0.001687, 0.001462, 17.01727], [2.879504, 2.879627, 8.511314], [2.875792, 2.88322, 17.016456], [0.004733, -0.000778, 4.26374], [6e-06, 0.000191, 12.766971], [-0.000626, 0.007448, 21.261823], [2.873862, 2.878716, 4.268566], [2.879506, 2.879691, 12.766971], [2.883113, 2.889422, 21.258735], [2.881855, -0.004252, 2.164999], [2.879497, 0.000166, 10.647898], [2.881325, 0.008881, 19.158621], [-0.003185, 2.875278, 2.165116], [1.1e-05, 2.879666, 10.647899], [-0.001482, 2.885663, 19.13744], [2.881058, -0.002665, 6.380304], [2.879515, 0.000215, 14.886044], [5.757024, 2.876751, 6.380315], [5.759001, 2.879715, 14.886043], [5.773466, 2.904383, 23.342345], [1.153921, 1.700237, 25.472896], [1.181324, 1.696664, 33.617986], [1.183608, 1.696591, 41.997283], [4.020697, 1.136916, 25.578908], [4.060824, 1.183534, 34.141152], [4.058907, 1.184247, 42.507543], [4.068896, 1.205733, 0.122165], [1.708494, 4.584254, 25.230285], [1.698198, 4.576164, 33.617986], [1.695709, 4.576209, 41.99697], [4.592836, 4.020981, 25.626645], [4.577698, 4.063034, 34.141152], [4.579408, 4.063599, 42.507488], [4.568623, 4.085154, 0.122504], [0.302711, -0.201861, 27.596018], [0.366806, 0.053867, 35.974259], [0.343573, 0.045018, 44.347533], [2.587598, 3.077922, 27.597682], [2.512716, 2.933367, 35.974259], [2.535559, 2.926965, 44.347683], [1.176912, 1.695803, 29.875332], [1.181324, 1.696664, 38.330533], [1.154489, 1.72483, 46.657723], [4.040265, 1.169801, 29.450914], [4.060824, 1.183534, 37.807368], [4.026604, 1.150391, 46.23988], [1.704722, 4.591037, 29.948098], [1.698198, 4.576164, 38.330533], [1.724073, 4.604636, 46.658067], [4.596913, 4.037824, 29.512818], [4.577698, 4.063034, 37.807368], [4.610621, 4.029888, 46.23905], [5.549179, 5.792274, 23.381532], [5.408985, 5.675117, 31.784376], [5.392216, 5.705831, 40.163641], [5.438918, 5.675868, 48.531301], [3.235049, 2.85979, 31.787673], [3.246306, 2.826331, 40.163641], [3.198282, 2.798185, 48.532122], [0.0098, 0.001568, 25.489937], [1.1e-05, 0.000349, 33.879568], [-0.004093, 0.00428, 42.250654], [2.862985, 2.871819, 25.489389], [2.879511, 2.879849, 33.879568], [2.883096, 2.883562, 42.250731], [2.884224, 2.908954, 0.005884], [-0.028743, 0.024496, 29.697569], [1.1e-05, 0.000349, 38.06895], [0.018621, 0.013415, 46.436069], [2.880984, 2.879246, 29.702831], [2.879511, 2.879849, 38.06895], [2.859492, 2.892706, 46.436757], [2.789386, 5.620871, 27.579953], [2.877162, 5.660935, 35.974259], [2.86957, 5.679868, 44.358563], [0.011213, 2.96728, 27.588733], [0.00236, 2.781435, 35.974259], [0.0084, 2.802288, 44.358439], [2.992045, 0.118035, 23.380399], [2.858758, 0.068974, 31.781909], [2.88186, 0.098763, 40.163641], [2.959824, 0.172938, 48.553981], [5.730085, 3.021406, 31.772343], [5.756662, 2.978263, 40.163641], [5.676889, 3.053125, 48.554492]]}}, "run_times": ["r²SCAN relaxation of a strained layer in the DFT code, 4 runs (20 atoms): 31 to 67 s each on 16 vCPUs (AMD EPYC, Intel Xeon).", "r²SCAN bands and permittivity of a strained layer in the DFT code, 2 runs (20 atoms): 62 to 102 s each on 16 vCPUs (AMD EPYC).", "r²SCAN, HSE06, dielectric-dependent hybrid and spin–orbit levels of a strained layer in the DFT code, 2 runs (20 atoms): 194 to 387 s each on 16 vCPUs (AMD EPYC, Intel Xeon).", "r²SCAN relaxation of the superlattice (120 atoms): 372 s on 16 vCPUs (Intel Xeon)."]}